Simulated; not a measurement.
{"what": "The passage of one Ru atom through monolayer h-BN with a 21.8° tilt boundary of pentagons and heptagons, with B–B bonds.", "series": ["Metals through monolayer h-BN with a 21.8° tilt boundary of pentagons and heptagons, with B–B bonds (the metal changes)", "Ru through openings in monolayer h-BN (the opening changes)"], "method": "Plane-wave PAW DFT in our DFT code, with a smooth cutoff about 510 eV, Gaussian smearing of 0.01 eV, a dipole correction and a search for lower electronic states at each minimum and top. Structures, and every value that names no other method, are from r²SCAN+rVV10 on Γ alone, at its own lattice constant. The values of HSE06+rVV10, rev-vdW-DF2, RPBE are single points at those structures, and not their own minima or saddles. HSE06's rVV10 has our DFT code's own fitted damping. RPBE has no dispersion. The periodic cell is neutral, with one guest, and the sheet free-standing, with no substrate, metal film or field. Energies are static, with no zero-point or thermal terms, and with collinear spin and no spin–orbit coupling.", "search": "The learned potential PET-MAD-S 1.6 proposed the structures: it dropped the atom on up to ten spots of each face (or of one, where they're alike) and put it at 16 random places in the sheet, all within 2.3 Å of the defect's middle, and relaxed 14 ways through, of which 1 had its minima relaxed in DFT. The minima and tops given here were then relaxed in r²SCAN+rVV10, with every atom free and the cell fixed, the tops by a climbing elastic band. The atom was also dropped into the widest channel in r²SCAN+rVV10 itself. The path is the lowest over all those hops, which may be joined through copies by symmetry. Hops that looked far lower than the highest weren't climbed. No path was tried on which the atom stays behind in place of one of the sheet's, so a lower route may exist.", "lab_check": "The barriers are unchecked, as we found no measured one for a metal's passage through a known opening. Against related measurements, mostly on supported sheets or bulk crystals, r²SCAN+rVV10 missed two of our marks. Taking a top under the free atom's energy plus 0.3 eV as passable, it gave 4 of 5 reported outcomes (3 of them inferred with DFT's help), but not the only one that was blocked, Au at bilayer silica. For K on graphene it gave a binding 46% (0.46 eV) stronger, and a height just over 7% lower, than those on graphite, against marks of 25% and 7%. It met our marks on 6 bond lengths in graphene's holes (1.2% off on average; 4 are EXAFS fits of N-doped carbon powders) and on adatoms' sites and magnetism (5 of 6 right, but not Co's site).", "known_errors": "The search can miss a lower path or minimum. A second one, with other random starts and twice the effort, moved 5 of 58 random cases' barriers by over 0.1 eV: one down by 0.4 eV (53%), and four up by 8 to 14%. Another learned potential led DFT to a barrier over 0.1 eV lower in 2 of 27 (by 4 to 5%), and to such a deeper minimum in 1 of 28 (by 7% of its binding). Cells about twice as large moved 10 barriers by 0.05 eV on average (1.5% of their mean, but 45% of the smallest), and their binding energies by up to 7%, though the cases that depend most on the k-mesh weren't among them. In 4 cases VASP, on the same structures, differed by up to 0.02 eV in the barrier (at most 8%) and up to 0.13 eV in the binding energy (29% of that one).", "definitions": "A minimum counts if the guest has pulled none of the sheet's atoms from its place and lies within 3.1 Å of the defect's axis, or else only where no other was found. A landing is the lowest such one that an atom dropped from that side relaxed into, which can lie within the sheet, or at which the proposed paths stopped at over 0.5 Å from the middle on that side, if the way from there has the same top. A barrier is the path's top over that landing, so it leaves out the energy to get away again afterwards. The binding energy is the free atom's and the empty sheet's, less that of the deepest minimum that counts, which needn't lie on the path. A height is over the sheet's middle plane, as that lies about the atom. The solid metal is hcp Ru.", "empty_sheet": {"cell": "B48N48", "unstrained_lattice_constant_A": 2.499, "faces_are_alike": false, "widest_straight_channel_radius_to_the_nuclei_A": 1.59, "buckling_A": 2.13, "cell_moment_muB": {"r²SCAN+rVV10": 0.0, "HSE06+rVV10": 0.0, "rev-vdW-DF2": 0.0, "RPBE": 0.0}, "highest_filled_and_lowest_empty_level_from_the_upper_vacuum_eV": {"r²SCAN+rVV10": [-5.38, -2.05], "HSE06+rVV10": [-5.95, -1.81]}, "about": "The cell holds two opposed boundaries, 9.7 Å apart, and its sides were relaxed before the guest came. The second has the other element's like bonds, and the levels can be its."}, "free_atom_moment_muB": {"r²SCAN+rVV10": 4.0, "HSE06+rVV10": 4.0, "rev-vdW-DF2": 4.0, "RPBE": 4.0}, "outcome": "In r²SCAN+rVV10 the cell's moment is 2 μB at the upper landing and 0 at the top, so the barrier assumes that the spin changes freely on the way.", "energies": {"barrier_from_above_eV": {"r²SCAN+rVV10": 2.55, "HSE06+rVV10": 2.74, "rev-vdW-DF2": 2.16, "RPBE": 2.44}, "barrier_from_below_eV": {"r²SCAN+rVV10": 2.18, "HSE06+rVV10": 2.53, "rev-vdW-DF2": 1.71, "RPBE": 1.71}, "binding_energy_eV": {"r²SCAN+rVV10": 1.9, "HSE06+rVV10": 1.58, "rev-vdW-DF2": 2.23, "RPBE": 1.69}, "top_over_the_free_atom_eV": {"r²SCAN+rVV10": 0.65, "HSE06+rVV10": 1.16, "rev-vdW-DF2": -0.07, "RPBE": 0.74}, "deepest_minimum_over_the_solid_metal_eV": {"r²SCAN+rVV10": 4.77}, "top_over_the_solid_metal_eV": {"r²SCAN+rVV10": 7.32}, "deepest_minimum_over_an_adatom_on_the_perfect_sheet_eV": {"r²SCAN+rVV10": -1.02, "HSE06+rVV10": -0.78, "rev-vdW-DF2": -1.08, "RPBE": -1.35}, "top_over_an_adatom_on_the_perfect_sheet_eV": {"r²SCAN+rVV10": 1.54, "HSE06+rVV10": 1.96, "rev-vdW-DF2": 1.08, "RPBE": 1.09}}, "agreement": {"barrier_from_above": "The 4 functionals span 0.58 eV (23% of r²SCAN+rVV10's value), and agree on the sign.", "binding_energy": "The 4 functionals span 0.65 eV (34% of r²SCAN+rVV10's value), and agree on the sign.", "top_over_the_free_atom": "The 4 functionals span 1.23 eV (189% of r²SCAN+rVV10's value), and differ in sign."}, "rates": {"about": "log₁₀ of the passages a second of an atom at the upper landing, by Arrhenius's law with an assumed, and not calculated, attempt frequency of 10¹³ per second. It leaves out getting away on the far side, and the atom's leaving by easier ways.", "at_100_C": {"r²SCAN+rVV10": -21.4, "HSE06+rVV10": -24.0, "rev-vdW-DF2": -16.2, "RPBE": -20.0, "spread_in_decades": 7.8}, "at_400_C": {"r²SCAN+rVV10": -6.1, "HSE06+rVV10": -7.5, "rev-vdW-DF2": -3.2, "RPBE": -5.3, "spread_in_decades": 4.3}}, "landing_from_above": {"height_A": 2.13, "nearest_neighbours_A": {"B": [2.0, 2.0]}, "guest_hirshfeld_moment_muB": 1.91, "guest_bader_charge_e": -0.16, "largest_move_of_a_sheet_atom_A": 0.5, "cell_moment_muB": {"r²SCAN+rVV10": 2.0, "HSE06+rVV10": 2.0, "rev-vdW-DF2": 2.0, "RPBE": 2.0}, "highest_filled_and_lowest_empty_level_from_the_upper_vacuum_eV": {"r²SCAN+rVV10": [-4.5, -2.82], "HSE06+rVV10": [-5.15, -2.38]}}, "landing_from_below": {"height_A": -1.57, "nearest_neighbours_A": {"B": [2.33, 2.33, 2.41, 2.41], "N": [2.38, 2.38, 2.39]}, "guest_hirshfeld_moment_muB": 1.91, "guest_bader_charge_e": 0.36, "largest_move_of_a_sheet_atom_A": 0.13, "cell_moment_muB": {"r²SCAN+rVV10": 2.0, "HSE06+rVV10": 2.0, "rev-vdW-DF2": 2.0, "RPBE": 2.0}, "highest_filled_and_lowest_empty_level_from_the_upper_vacuum_eV": {"r²SCAN+rVV10": [-4.53, -3.06], "HSE06+rVV10": [-4.94, -2.78]}}, "top_of_the_path": {"height_A": 0.5, "nearest_neighbours_A": {"B": [1.91, 1.97, 2.0, 2.34], "N": [1.92, 2.1, 2.36]}, "guest_hirshfeld_moment_muB": 0.0, "guest_bader_charge_e": 0.03, "sheet_bonds_opened": ["B–N from 1.52 to 2.87 Å"], "largest_move_of_a_sheet_atom_A": 1.34, "cell_moment_muB": {"r²SCAN+rVV10": 0.0, "HSE06+rVV10": 0.0, "rev-vdW-DF2": 0.0, "RPBE": 0.0}, "highest_filled_and_lowest_empty_level_from_the_upper_vacuum_eV": {"r²SCAN+rVV10": [-4.52, -2.84], "HSE06+rVV10": [-5.09, -2.29]}, "energy_of_bending_the_sheet_alone_eV": 6.53}, "path": {"about": "From above to below, in r²SCAN+rVV10. Energies count from the landing from above, and the images' include the smearing's entropy.", "steps": [{"minimum_eV": 0.0, "height_A": 2.13, "nearest_neighbours_A": {"B": [2.0, 2.0]}}, {"hop": "climbed", "top_eV": 2.55, "images_height_A": [2.13, 1.8, 1.53, 1.5, 1.48, 1.34, 0.5, -0.82, -1.12], "images_eV": [0.0, 0.34, 0.75, 0.74, 0.84, 1.13, 2.55, 1.55, 1.27], "images_cell_moment_muB": [2.0, 0.0, 0.0, 0.0, 0.0, 0.0, 0.0, 0.0, 0.0]}, {"minimum_eV": 1.27, "height_A": -1.12, "nearest_neighbours_A": {"N": [1.98], "B": [1.99, 2.06, 2.06]}}, {"hop": "climbed", "top_eV": 1.51, "images_height_A": [-1.12, -1.23, -1.41, -1.61, -1.63, -1.59, -1.57], "images_eV": [1.27, 1.32, 1.51, 1.01, 0.69, 0.45, 0.37], "images_cell_moment_muB": [0.0, 0.0, 0.0, 2.0, 2.0, 2.0, 2.0]}, {"minimum_eV": 0.37, "height_A": -1.57, "nearest_neighbours_A": {"B": [2.33, 2.33, 2.41, 2.41], "N": [2.38, 2.38, 2.39]}}], "crosses_this_far_from_the_axis_A": 0.3}, "structures": {"about": "Cartesian positions in Å, from r²SCAN+rVV10, of the guest and of 24 of the sheet's atoms about its way.", "cell": [[13.252, 0.0, 0.0], [0.0, 19.331, 0.0], [0.0, 0.0, 14.0]], "empty": ["N 2.84 1.18 1.08", "B 0.93 -3.14 0.40", "B 1.44 0.83 1.02", "B 1.44 -0.83 1.02", "N 0.45 -1.79 0.70", "B 3.67 0.00 1.03", "N 2.84 -1.18 1.08", "N 2.35 -3.44 0.35", "B 3.33 -2.42 0.64", "B -0.96 -1.41 0.66", "N -3.78 -1.18 1.08", "B -3.30 -2.42 0.64", "N -1.87 -2.55 0.48", "B -2.95 0.00 1.03", "N -1.51 0.00 0.80", "N -3.78 1.18 1.08", "B -3.30 2.42 0.64", "N 0.00 -4.20 0.11", "B -1.41 -3.88 0.17", "N -1.87 2.55 0.48", "N 0.45 1.79 0.70", "B -0.96 1.41 0.66", "B 0.93 3.14 0.40", "B 3.33 2.42 0.64"], "landing_from_above": ["Ru 0.77 0.00 3.08", "N 2.86 1.19 1.23", "B 0.94 -3.10 0.32", "B 1.43 1.02 1.49", "B 1.43 -1.02 1.49", "N 0.46 -1.78 0.72", "B 3.66 0.00 1.14", "N 2.86 -1.19 1.23", "N 2.36 -3.40 0.29", "B 3.33 -2.38 0.63", "B -0.95 -1.40 0.68", "N -3.78 -1.18 1.12", "B -3.30 -2.40 0.63", "N -1.87 -2.53 0.43", "B -2.95 0.00 1.08", "N -1.51 0.00 0.86", "N -3.78 1.18 1.12", "B -3.30 2.40 0.63", "N 0.00 -4.15 0.00", "B -1.41 -3.86 0.10", "N -1.87 2.53 0.44", "N 0.46 1.78 0.73", "B -0.95 1.40 0.69", "B 0.94 3.10 0.32", "B 3.33 2.38 0.63"], "landing_from_below": ["Ru 0.20 -0.01 -0.74", "N 2.87 1.18 1.11", "B 0.94 -3.14 0.43", "B 1.46 0.82 1.14", "B 1.46 -0.82 1.15", "N 0.45 -1.80 0.80", "B 3.69 0.00 1.04", "N 2.87 -1.17 1.12", "N 2.36 -3.43 0.37", "B 3.33 -2.40 0.65", "B -0.97 -1.41 0.70", "N -3.79 -1.18 1.10", "B -3.30 -2.42 0.65", "N -1.88 -2.55 0.48", "B -2.97 0.00 1.07", "N -1.52 0.00 0.92", "N -3.79 1.18 1.09", "B -3.30 2.42 0.63", "N 0.00 -4.19 0.12", "B -1.41 -3.88 0.18", "N -1.88 2.55 0.46", "N 0.45 1.80 0.79", "B -0.97 1.41 0.69", "B 0.94 3.14 0.41", "B 3.33 2.40 0.63"], "top_of_the_path": ["Ru -0.11 -0.25 1.76", "N 2.80 1.09 0.89", "B 1.05 -3.34 0.75", "B 1.42 0.89 1.15", "B 1.66 -1.13 1.80", "N 0.65 -2.19 1.50", "B 3.70 -0.05 1.00", "N 3.01 -1.26 1.42", "N 2.46 -3.51 0.49", "B 3.42 -2.47 0.77", "B -0.81 -2.03 1.66", "N -3.74 -1.12 1.36", "B -3.26 -2.46 1.13", "N -1.85 -2.88 1.26", "B -3.06 0.22 1.50", "N -1.79 0.66 1.93", "N -3.92 1.28 1.04", "B -3.40 2.53 0.65", "N 0.05 -4.33 0.42", "B -1.37 -4.09 0.63", "N -1.98 2.80 0.71", "N 0.39 1.97 1.13", "B -1.15 1.79 1.27", "B 0.88 3.23 0.56", "B 3.27 2.38 0.47"]}, "run_times": ["relaxation with r²SCAN+rVV10 in our DFT code (2 atoms): 4 s on 8 vCPUs (AMD EPYC).", "starting structures, relaxed by the learned potential PET-MAD-S 1.6 (96 atoms): 117 s on 4 vCPUs (AMD EPYC).", "relaxation with r²SCAN+rVV10 in our DFT code (96 atoms): 33 s on 16 vCPUs (AMD EPYC).", "r²SCAN+rVV10 relaxations in our DFT code, with searches for lower electronic states, 13 runs (96 to 97 atoms): 25 to 420 s each on 16 vCPUs (AMD EPYC).", "a search for resting places and paths, by the learned potential PET-MAD-S 1.6 (97 atoms): 1,986 s on 8 vCPUs (Intel Xeon).", "r²SCAN+rVV10 climbing elastic band in our DFT code, with a search for lower electronic states at its top, 2 runs (97 atoms): 1,273 to 1,334 s each on 16 vCPUs (AMD EPYC).", "single points in our DFT code, with searches for lower electronic states, by r²SCAN+rVV10, rev-vdW-DF2, RPBE, 5 runs (1 to 97 atoms): 44 to 128 s each on 16 vCPUs (AMD EPYC).", "HSE06+rVV10 single point in our DFT code, started from r²SCAN+rVV10's, with searches for lower electronic states, 5 runs (1 to 97 atoms): 16 to 29 s each on one H200.", "single points in our DFT code, with searches for lower electronic states, by r²SCAN+rVV10 (96 atoms): 55 s on 16 vCPUs (AMD EPYC).", "r²SCAN+rVV10 relaxation of the solid metal in our DFT code (2 atoms): 12 s on 8 vCPUs (AMD EPYC)."]}